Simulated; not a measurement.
{"formula": "BaLaIn2Sn2", "space_group": "P-3m1", "property": "Bader charges", "method": {"name": "r²SCAN, with Bader's analysis of the density", "program": "our DFT code", "known_error": "In our tests on over 100 crystals, our DFT code's and VASP's mean charges of an element differed by 0.01 e in the median, and by about 0.3 e at most, in perchlorates, where our DFT code's match a calculation with all the electrons."}, "notes": ["A Bader charge is not an oxidation state: in a salt it's usually smaller, and in an alloy it also counts how the atoms share the space.", "Our own script averages the atoms' charges, and gives any maximum of the density on a bond between two like atoms of a non-metal or metalloid to those atoms.", "Electrons between the atoms, as in an electride, count as an atom's unless the density has a maximum there.", "The values leave out spin–orbit coupling."], "values": {"mean_charges_e": {"Ba": 1.22, "La": 1.43, "In": -0.4, "Sn": -0.92}, "mean_basin_volumes_Å3": {"Ba": 31.0, "La": 25.9, "In": 33.8, "Sn": 37.0}}, "structure": {"cell": {"a": 4.731, "c": 10.246}, "sites": [["Ba", "1a", 0, 0, 0], ["La", "1b", 0, 0, 0.5], ["In", "2d", "1/3", "2/3", 0.22], ["Sn", "2d", "1/3", "2/3", 0.6841]], "relaxed_in": "r²SCAN", "starting_structure": "a calculated one from the Alexandria database"}, "ground_state": {"method": "r²SCAN", "program": "our DFT code", "energy_above_hull_meV_per_atom": 33, "magnetic_order": "none"}, "run_times": {"this_property": ["Our DFT code, r²SCAN single point with Bader charges (6 atoms, 540 k-points): 16 s on 4 vCPUs (AMD EPYC)."]}}